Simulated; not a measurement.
{"formula": "Sr3Cr2NbO9", "space_group": "P-3m1", "property": "magnetic ground state among collinear orders", "method": {"name": "r²SCAN+U (U = 1 eV on Cr)", "program": "dft", "known_error": "On oxides and halides with a U in our tests, it told rightly whether a magnet has a net moment or is an antiferromagnet in 158 of 184, missed measured ordered moments by 0.3 μB on average, and gave an order to 10 of 11 that really have none. Its competing phases and elements may have used one too. Put on one zero, their energies agreed within 0.13 meV per atom in nine of ten, but about one magnetic run in fifty ended in another state."}, "notes": ["The moments are spins alone, and a site's is that within a sphere whose radius is about 0.4 of its atom's shortest bond.", "A label such as O1 counts that element's sites, in the structure's order."], "caution": "Some of these results are doubtful; see the notes after them.", "values": {"magnetic_order": "antiferromagnetic", "kind_of_order_is_decided_in_this_method": true, "net_moment_μB_per_formula_unit": 0.0, "site_moments_μB": {"Cr": [2.0, -2.0], "O1": [0.09, -0.09, 0.0]}, "list_of_orders": [{"order": "spins opposed in none of the Cr–Cr pairs at 3.78 Å, all at 3.87 Å and 1/3 at 5.62 Å", "energy_meV_per_magnetic_atom": -50}, {"order": "spins opposed in none of the Cr–Cr pairs at 3.78 Å, all at 3.87 Å and 2/3 at 5.62 Å", "energy_meV_per_magnetic_atom": -49}, {"order": "spins opposed in none of the Cr–Cr pairs at 3.78 Å, half at 3.87 Å and 2/3 at 5.62 Å", "energy_meV_per_magnetic_atom": -39}, {"order": "spins opposed in none of the Cr–Cr pairs at 3.78 Å, half at 3.87 Å and 1/3 at 5.62 Å", "energy_meV_per_magnetic_atom": -34}, {"order": "the ground state's order (spins opposed in all of the Cr–Cr pairs at 3.78 Å, half at 3.87 Å and 1/3 at 5.62 Å)", "energy_meV_per_magnetic_atom": -28}, {"order": "parallel spins", "energy_meV_per_magnetic_atom": 0}, {"order": "spins opposed in all of the Cr–Cr pairs at 3.78 Å, all at 3.87 Å and none at 5.62 Å", "energy_meV_per_magnetic_atom": 7.4}]}, "structure": {"cell": {"a": 5.513, "c": 6.769}, "sites": [["Sr", "1a", 0, 0, 0], ["Sr", "2d", "1/3", "2/3", 0.322], ["Cr", "2d", "1/3", "2/3", 0.8425], ["Nb", "1b", 0, 0, 0.5], ["O", "3e", 0.5, 0, 0], ["O", "6i", 0.1683, 0.8317, 0.669]], "relaxed_in": "r²SCAN+U (U = 1 eV on Cr)", "starting_structure": "a calculated one from the Alexandria database"}, "ground_state": {"method": "r²SCAN+U", "program": "dft", "energy_above_hull_meV_per_atom": 17}, "notes_on_the_results": {"notes": ["By their coarse meshes of k-points, the list's energies can be several meV off.", "Spins are opposed in 2/3 of the Cr–Cr pairs at 3.83 Å and in 2/3 at 5.51 Å. The spins form (101) layers 1.4 to 2.5 Å apart, two up and two down. The pairs that O bridges at over 140° are Cr–O–Cr at 3.83 Å (180°), 2/3 opposed.", "This is the lowest state found from 18 collinear starts. The list's distances and energies, per Cr, are from rougher runs with fewer k-points, on the structure to which parallel spins first relaxed. With the two compared states relaxed and with the full k-points, this state lies 43 meV per Cr below parallel spins. The order that is lowest in the list ends 2.5 meV per Cr above this one. It seems to lack the change of structure that this one has. So that difference may be no coupling of the spins, and the pattern of the opposed spins is in doubt. The list leaves out further states, from −25 up.", "Parallel spins gain 11.3 meV per Cr by a distortion that changes the crystal's symmetry, to which an opposed order led, and the comparison allows for that.", "In its magnetic order, a distortion strains the crystal by up to 1.0% and shifts atoms by up to 0.05 Å, which is averaged out in the structure that is given. Before that averaging, Cr has 6 O at 1.89 to 1.99 Å.", "The electrons with a U may settle in several states, and this is the lowest that a search found in this cell.", "In our tests on oxides of tetravalent or pentavalent Cr, so narrow a gap in r²SCAN with a U was typically a quarter of HSE06's. So it may be several times too narrow, though the only one that we could set against measurement was too wide."]}}